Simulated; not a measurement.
{"formula": "Ga2AlN3", "space_group": "Imm2", "property": "point defect", "of": {"defect": "interstitial H"}, "method": {"name": "HSE06 supercell at one k-point, with the atoms held where r²SCAN left them after a search in PBEsol, and corrected for its size", "program": "VASP 6.6.1, with our DFT code for the band gap and the permittivities, and pydefect 0.10.1 for the correction", "known_error": "Hydrogen's levels were 0.09 eV from measured ones on average in eight semiconductors, though in wide gaps it came out deep where a shallow state is also seen."}, "notes": ["Charges from +1 to −1 were calculated, in a supercell of 72 atoms whose images lie 9.5 Å apart. There, at one mean-value k-point, away from Γ, VASP relaxed eleven defect structures with PBEsol, and then, with r²SCAN, the best at each charge that the defect held. A relaxation stops, often at its first step in the second functional, once it is predicted to gain under 4 meV more in the first or 8 meV in the second, and that gain is counted. One that runs out of steps may have up to 50 meV left. The size correction (after Kumagai and Oba) uses a static permittivity of 9.2.", "Only its likeliest places were calculated, so a lower one may have been missed. Only the nearest neighbours are listed, so longer bonds may be left out.", "The remaining notes are on the crystal's structure and ground state.", "The gap in r²SCAN is typically 20 to 30% too narrow, by our tests."], "caution": "Some of these results are doubtful; see the notes after them.", "values": {"host_band_gap_eV": 3.77, "stable_charges": [1, -1], "transition_levels": [{"charges": "+1/-1", "above_valence_band_eV": 2.85, "below_conduction_band_eV": 0.92}]}, "structure": {"cell": {"a": 3.151, "b": 9.453, "c": 4.451}, "sites": [["Ga", "4d", 0, 0.3341, 0], ["Al", "2a", 0, 0, 0.0011], ["N", "2b", 0, 0.5, 0.7377], ["N", "4d", 0, 0.1627, 0.7565]], "relaxed_in": "r²SCAN", "starting_structure": "a calculated one from the Alexandria database"}, "ground_state": {"method": "r²SCAN", "program": "our DFT code", "energy_above_hull_meV_per_atom": 13, "magnetic_order": "none"}, "notes_on_the_results": {"notes": ["VASP then ran HSE06 on four of the defect's structures and on the perfect cell, with the atoms held. Those are the states that were stable in r²SCAN or might become so, and the hybrid hasn't tested any other charge. The valence-band top is the perfect cell's highest level, moved by r²SCAN's step from its k-point to the true top, and the gap of 3.8 eV is HSE06's by our DFT code.", "As the Fermi level rises through the gap, the defect's charge goes from +1 to −1. (+1/−1) lies 2.85 eV above the valence-band top and 0.92 eV below the conduction-band bottom. It takes more than one electron at once (negative U), and there the charge 0 lies 0.88 eV higher by a hydrogen-like estimate.", "Counting from the valence-band top, the study from r²SCAN's energies, in the same gap, has (+1/−1) at 2.79 eV.", "At a charge of +1, it has 1 N at 1.05 Å. At a charge of −1, it has 1 Al at 1.76 Å and 3 Ga at 1.83 to 1.89 Å.", "HSE06 often makes so wide a gap too narrow, by a few tenths of an eV or, in the widest, by over 2 eV, so levels may lie further from one edge or both than is given, and one just inside the true gap may be missed."]}, "run_times": {"this_property": ["Our DFT code, r²SCAN single point (6 atoms, 135 k-points): 6 s on 4 vCPUs (Intel Xeon Platinum 8488C).", "Our DFT code, HSE06 single point (6 atoms, 135 k-points): 12 s on 16 vCPUs (AMD EPYC).", "Our DFT code, r²SCAN single point with band energies (6 atoms, 243 k-points, bands at 4 k-points): 9 s on 4 vCPUs (Intel Xeon Platinum 8175M).", "Our DFT code, r²SCAN DFPT Γ-point phonons, permittivity and Born charges with their ground state (6 atoms, 240 k-points, further k-points of its own for the field's response): 40 s on 4 vCPUs (Intel Xeon 6975P-C).", "pydefect, finite-size charge corrections, 18 runs: 2 to 3 s each on 4 vCPUs, summing to 42 s.", "Its runs, timed or not, include those on the perfect crystal, and the semilocal search for the defect's structures."]}}